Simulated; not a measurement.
{"formula": "CaCuIn", "space_group": "P-62m", "property": "optical response and colour of a metal", "method": {"name": "r²SCAN", "program": "dft", "known_error": "In our tests on 21 metals, its reflectance near 633 nm missed the measured one by 4 percentage points in the median, but by 19 to 28 in copper, TiN and AuAl₂, and in an earlier test by 38 in VN."}, "notes": ["The spectrum is that of independent particles, without local fields or spin–orbit coupling. The free electrons' damping isn't calculated, but taken as 0.1 eV. The transitions between bands are smeared by 0.1 eV, and their lifetimes, which would smooth peaks and dips, are left out.", "A reflectance is a flat surface's at normal incidence, and the colour is that of its mirror reflection in daylight. They and ε are means over polarisations. The film is free-standing and has that mean ε, and the sunlight is AM1.5G. The sphere is far smaller than the wavelength, and a value for a range is a mean over photon energy. The dip is the lowest clear local minimum from 390 to 750 nm, and its place is only rough.", "r²SCAN puts the filled d bands of Cu too high, so any transitions from them begin too low, in a true metal by some tenths of an eV.", "The lowest plasmon is taken as the first energy at which ε₁ rises through zero with an ε₂ under 2, or under 5 if that zero is sharp. The strongest peak of energy loss can lie far higher."], "caution": "The crystal's structure or ground state is in some doubt; see the notes after the results.", "values": {"unscreened_plasma_energy_of_free_electrons_eV": 5.06, "least_unscreened_plasma_energy_over_polarisations_eV": 4.55, "polarisation_of_plasmon_and_onset": "along c", "lowest_plasmon_eV": 2.7, "interband_onset_eV": null, "width_of_clear_window_above_plasmon_eV": 0.0, "reflectance_percent": {"450 nm": 47, "550 nm": 66, "633 nm": 65, "650 nm": 65}, "permittivity_at_633_nm": {"ε1": -8.5, "ε2": 16}, "dip_in_reflectance": {"wavelength_nm": 400, "reflectance_percent": 46}, "interband_ε2": {"0.5 eV": 57, "0.75 eV": 51, "1 eV": 29, "1.25 eV": 19, "1.5 eV": 17, "2 eV": 15, "3 eV": 8.2, "5 eV": 3.7}, "plasmonic_quality_−ε1/ε2_at_633_nm": 0.54, "colour_CIELAB": {"L*": 84, "a*": -4, "b*": 14, "C*": 14}, "sunlight_absorbed_by_an_opaque_piece_percent": 32, "daylight_through_a_10_nm_film_percent": 33, "width_of_hyperbolic_range_eV": 0.0, "absorption_of_a_small_sphere_in_water_um2_per_um3": {"400 to 700 nm": 26, "700 to 1350 nm": 4.9}, "mean_interband_ε2_from_800_to_2500_nm": 34}, "structure": {"cell": {"a": 7.419, "c": 4.151}, "sites": [["Ca", "3f", 0.4104, 0, 0], ["Cu", "1a", 0, 0, 0], ["Cu", "2d", "1/3", "2/3", 0.5], ["In", "3g", 0.752, 0, 0.5]], "relaxed_in": "r²SCAN", "starting_structure": "a calculated one from the Alexandria database"}, "ground_state": {"method": "r²SCAN", "program": "dft", "energy_above_hull_meV_per_atom": 69, "magnetic_order": "none"}, "notes_on_the_results": {"notes": ["The free electrons' plasma energy is 5.06 eV (4.5 across c and 6.0 along c). The plasmon is given for light polarised along c, where the crystal conducts best. With the transitions between bands, the lowest plasmon lies at 2.70 eV, where that polarisation's ε₁ rises through zero and ε₂, with the free electrons' part, is 4.5. With such a loss a zero counts only if its width is under a fifth of its energy, and this one's width is 0.44 eV. By axis, the lowest plasmons are: none under 8 eV across c and 2.70 eV along c.", "Up to 8 eV, the mean ε₂ of the transitions between bands has a local peak of 9.1 at 3.2 eV. For light polarised along c, the ε₂ of the transitions between bands is already over 1 at 0.3 eV, the lowest energy that is looked at, so no onset is given. It is over 1 at the plasmon, so no clear window, in which it would stay under 1, opens there.", "At 633 nm, depending on the polarisation, it reflects 63% across c and 70% along c, a contrast of 7 points.", "The absorption of a small sphere of it in water has no strong, clear peak between 0.5 and 5 eV, but rises to 136 μm² per μm³ by 5 eV. The sphere's plasmon needs ε₁ near −3.5 and a small ε₂.", "From 2.71 eV to 3.18 eV, ε₁ is negative for one polarisation and positive for another. But to count as hyperbolic it has to be larger in size than ε₂ in both, and no such range is 0.05 eV wide. Within that stretch it comes nearest at 2.80 eV, where ε is −5.3 + 8.4i across c and 1.7 + 6.0i along c.", "The remaining notes are on the crystal's structure and ground state.", "Another structure of this formula, one built by analogy with a form of CaAuIn, in space group Pnma, lies 39 meV per atom below the crystal."]}, "run_times": {"this_property": ["r²SCAN single point with independent-particle optics (9 atoms, 396 k-points, 137 bands, k·p interpolation between the k-points): 65 s on 4 vCPUs (AMD EPYC)."]}}